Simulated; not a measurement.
{"formula": "Ti2O3", "space_group": "Pnma", "property": "phonon spectrum", "method": {"name": "harmonic phonons by finite displacements in r²SCAN+U", "program": "The DFT code for the forces and phonopy 4.13 for the interpolation, with our own scripts for the force constants and sums", "known_error": "In our tests of r²SCAN on magnetic insulators, mostly with a U, the highest optical frequency at Γ, without any longitudinal shift, was typically 1% from the measured one and at worst 35% (17 crystals), and the entropy, which lacks the spins' part, up to 22% too low (4)."}, "notes": ["The force constants are from frozen waves at 12 distinct wavevectors, on a superlattice that is at least 11 Å across.", "Its magnetic state has less symmetry than its space group, as has any distortion that comes with it, which can split modes, and where it makes two kinds of one named point, the softer is listed.", "The LO–TO splitting is from Born charges and ε∞ found by perturbation theory with PBEsol+U, on the crystal as relaxed in PBEsol+U, with a U of 4 eV on Ti, so the longitudinal modes and the highest frequency are less sure than the rest.", "The optical frequencies at Γ are without the shift of the longitudinal modes.", "The sums over the modes are given whether or not the crystal survives to each temperature, and leave out anharmonicity, thermal expansion and the spins' part.", "An instability between the calculated wavevectors could be missed, as could a weak one to a uniform strain.", "The Debye temperature is that of a Debye spectrum with the same mean frequency, and can lie far from the usual one, which rests on the sound waves.", "The dispersion's lines are in the reciprocal axes of the conventional cell, and run from Γ up to the wave that doubles the primitive cell. A point with * is interpolated, which is least sure for the lowest branches, and can make a real mode imaginary. At ζ = 0 the longitudinal modes have their shift for that direction. The moments make some equivalent directions unlike. Each line is only one of those, and its indices don't say which.", "Wavevectors q are in the reciprocal axes of the conventional cell.", "The remaining notes are on the crystal's structure and ground state.", "A real form can lie above another if it is made at high pressure or temperature. DFT can also misrank two forms, as r²SCAN puts rutile above anatase, and hcp Co above bcc.", "r²SCAN+U can choose the wrong magnetic order, or give one to a crystal that really has none.", "A U can give moments to a compound with one d electron that really has none, as it does the metal SrVO₃, and VO₂, whose ions really pair."], "caution": "The crystal's structure or ground state is in some doubt; see the notes after the results.", "values": {"has_imaginary_modes": false, "highest_frequency_cm-1": 694, "optical_frequencies_at_gamma_cm-1": [169, 170, 171, 180, 187, 198, 202, 206, 219, 223, 226, 238, 251, 282, 303, 311, 313, 335, 340, 345, 358, 359, 362, 379, 386, 403, 406, 410, 419, 424, 426, 428, 428, 434, 435, 436, 454, 454, 460, 463, 466, 476, 492, 501, 507, 517, 521, 534, 569, 578, 586, 586, 613, 627, 646, 680, 687], "highest_longitudinal_frequency_at_gamma_cm-1": 694, "frequencies_at_zone_boundary_cm-1": {"q = (1/2, 0, 0)": [100, 100, 102, 102, 177, 177, 190, 190, 193, 193, 215, 215, 218, 218, 235, 235, 284, 284, 318, 318, 328, 328, 356, 356, 371, 371, 384, 384, 402, 402, 408, 408, 425, 425, 427, 427, 432, 432, 455, 455, 465, 465, 490, 490, 493, 493, 504, 504, 545, 545, 558, 558, 568, 568, 590, 590, 666, 666, 688, 688], "q = (0, 0, 1/2)": [102, 102, 109, 109, 158, 158, 190, 190, 194, 194, 212, 212, 218, 218, 237, 237, 277, 277, 322, 322, 336, 336, 362, 362, 365, 365, 389, 389, 407, 407, 413, 413, 417, 417, 436, 436, 442, 442, 446, 446, 460, 460, 476, 476, 492, 492, 498, 498, 517, 517, 572, 572, 582, 582, 624, 624, 640, 640, 681, 681], "q = (1/2, 0, 1/2)": [132, 132, 137, 137, 142, 142, 147, 147, 218, 218, 232, 232, 232, 232, 249, 249, 260, 260, 272, 272, 347, 347, 364, 364, 373, 373, 389, 389, 394, 394, 405, 405, 432, 432, 433, 433, 437, 437, 442, 442, 476, 476, 487, 487, 500, 500, 513, 513, 521, 521, 555, 555, 580, 580, 582, 582, 674, 674, 676, 676], "q = (1/2, 1/2, 1/2)": [187, 187, 192, 192, 233, 233, 233, 233, 267, 267, 268, 268, 284, 284, 284, 284, 300, 300, 310, 310, 375, 375, 379, 379, 391, 391, 396, 396, 421, 421, 426, 426, 432, 432, 439, 439, 447, 447, 454, 454, 461, 461, 472, 472, 517, 517, 517, 517, 542, 542, 547, 547, 567, 567, 569, 569, 629, 629, 637, 637], "q = (0, 1/2, 0)": [187, 188, 201, 205, 218, 225, 236, 241, 245, 247, 260, 268, 287, 287, 287, 290, 291, 308, 315, 316, 360, 362, 391, 393, 394, 399, 404, 407, 408, 415, 423, 423, 430, 432, 434, 436, 449, 453, 453, 457, 467, 471, 487, 489, 504, 507, 511, 519, 534, 537, 544, 549, 550, 555, 578, 581, 629, 633, 637, 640], "q = (0, 1/2, 1/2)": [190, 190, 195, 195, 227, 227, 235, 235, 249, 249, 270, 270, 287, 287, 289, 289, 302, 302, 308, 308, 358, 358, 388, 388, 395, 395, 403, 403, 416, 416, 426, 426, 430, 430, 436, 436, 449, 449, 466, 466, 472, 472, 479, 479, 488, 488, 528, 528, 535, 535, 549, 549, 556, 556, 580, 580, 629, 629, 638, 638], "q = (1/2, 1/2, 0)": [192, 192, 195, 195, 227, 227, 228, 228, 261, 261, 267, 267, 282, 282, 288, 288, 303, 303, 311, 311, 376, 376, 381, 381, 394, 394, 406, 406, 410, 410, 417, 417, 434, 434, 436, 436, 441, 441, 459, 459, 479, 479, 482, 482, 504, 504, 506, 506, 538, 538, 549, 549, 569, 569, 570, 570, 627, 627, 640, 640]}, "dispersion_cm-1": {"(ζ, 0, 0)": {"ζ = 0": [0, 0, 0, 170, 171, 173, 180, 187, 198, 202, 206, 219, 223, 226, 238, 251, 282, 307, 311, 313, 335, 340, 345, 358, 359, 362, 381, 386, 403, 406, 410, 419, 426, 427, 428, 435, 435, 437, 454, 454, 460, 463, 466, 476, 492, 501, 507, 517, 521, 534, 567, 578, 583, 586, 586, 626, 646, 680, 687, 693], "ζ = 1/4*": [52, 53, 97, 143, 145, 170, 184, 193, 197, 204, 214, 221, 225, 234, 240, 244, 263, 295, 317, 318, 333, 338, 346, 361, 364, 367, 383, 384, 389, 403, 418, 420, 424, 425, 430, 433, 433, 434, 449, 458, 461, 467, 473, 480, 492, 498, 501, 519, 524, 546, 565, 567, 573, 580, 591, 609, 656, 675, 686, 689], "ζ = 1/2": [100, 100, 102, 102, 177, 177, 190, 190, 193, 193, 215, 215, 218, 218, 235, 235, 284, 284, 318, 318, 328, 328, 356, 356, 371, 371, 384, 384, 402, 402, 408, 408, 425, 425, 427, 427, 432, 432, 455, 455, 465, 465, 490, 490, 493, 493, 504, 504, 545, 545, 558, 558, 568, 568, 590, 590, 666, 666, 688, 688]}, "(0, ζ, 0)": {"ζ = 0": [0, 0, 0, 170, 170, 171, 180, 187, 198, 202, 206, 219, 223, 226, 238, 251, 282, 303, 311, 313, 335, 340, 345, 358, 359, 363, 379, 386, 403, 406, 410, 419, 424, 426, 428, 435, 435, 437, 454, 454, 460, 462, 466, 476, 492, 501, 507, 517, 521, 534, 569, 578, 586, 586, 613, 627, 646, 653, 680, 687], "ζ = 1/4": [137, 148, 169, 186, 200, 206, 220, 224, 225, 229, 237, 260, 266, 277, 284, 294, 297, 298, 321, 331, 336, 345, 346, 351, 380, 383, 387, 389, 392, 395, 409, 411, 423, 427, 430, 436, 439, 442, 450, 456, 466, 477, 485, 489, 494, 510, 512, 513, 519, 542, 542, 559, 563, 569, 572, 588, 618, 643, 648, 657], "ζ = 1/2": [187, 188, 201, 205, 218, 225, 236, 241, 245, 247, 260, 268, 287, 287, 287, 290, 291, 308, 315, 316, 360, 362, 391, 393, 394, 399, 404, 407, 408, 415, 423, 423, 430, 432, 434, 436, 449, 453, 453, 457, 467, 471, 487, 489, 504, 507, 511, 519, 534, 537, 544, 549, 550, 555, 578, 581, 629, 633, 637, 640]}, "(0, 0, ζ)": {"ζ = 0": [0, 0, 0, 169, 170, 171, 180, 187, 198, 202, 206, 219, 223, 226, 238, 251, 282, 303, 311, 316, 335, 342, 345, 358, 359, 362, 379, 388, 403, 406, 410, 419, 424, 426, 428, 435, 435, 437, 454, 454, 460, 463, 466, 476, 492, 501, 507, 508, 521, 534, 569, 577, 578, 586, 613, 627, 646, 680, 682, 694], "ζ = 1/4*": [52, 56, 85, 150, 155, 169, 179, 181, 202, 203, 210, 216, 224, 233, 239, 249, 257, 291, 317, 319, 337, 344, 351, 360, 361, 363, 387, 388, 403, 405, 408, 418, 421, 423, 429, 433, 438, 443, 449, 450, 460, 461, 466, 483, 487, 498, 503, 507, 519, 523, 571, 576, 580, 584, 613, 630, 642, 662, 680, 687], "ζ = 1/2": [102, 102, 109, 109, 158, 158, 190, 190, 194, 194, 212, 212, 218, 218, 237, 237, 277, 277, 322, 322, 336, 336, 362, 362, 365, 365, 389, 389, 407, 407, 413, 413, 417, 417, 436, 436, 442, 442, 446, 446, 460, 460, 476, 476, 492, 492, 498, 498, 517, 517, 572, 572, 582, 582, 624, 624, 640, 640, 681, 681]}}, "density_of_states": {"bin_width_cm-1": 40, "percent_of_modes": [0, 0, 1, 2, 6, 8, 7, 7, 6, 9, 14, 10, 8, 7, 7, 3, 4, 0]}, "mean_frequency_cm-1": 396, "mean_frequency_by_element_cm-1": {"Ti": 291, "O": 467}, "debye_temperature_of_the_mean_frequency_K": 760, "widest_gap_cm-1": 0, "zero_point_energy_meV_per_atom": 73.7, "vibrational_free_energy_meV_per_atom": {"50 K": 74, "100 K": 73, "200 K": 68, "298 K": 57, "600 K": -13, "1000 K": -160}, "vibrational_entropy_J_per_K_mol_atoms": {"50 K": 0.2, "100 K": 1.8, "200 K": 8.0, "298 K": 14.4, "600 K": 29.1, "1000 K": 41.2}, "isochoric_heat_capacity_J_per_K_mol_atoms": {"50 K": 0.8, "100 K": 4.7, "200 K": 13.5, "298 K": 18.3, "600 K": 23.0, "1000 K": 24.2}, "isochoric_specific_heat_at_298_K_J_per_g_K": 0.638, "mean_on_site_force_constant_N_per_m": {"Ti": 269, "O": 217}, "rms_displacement_along_one_axis_at_298_K_Å": {"Ti": 0.055, "O": 0.062}, "rms_displacement_along_one_axis_at_0_K_Å": {"Ti": 0.037, "O": 0.05}, "rms_displacement_by_axis_at_298_K_Å": {"Ti": {"a": 0.055, "b": 0.053, "c": 0.057}, "O": {"a": 0.06, "b": 0.063, "c": 0.062}}}, "measured": ["Measured on Ti2O3 (R-3c): Debye temperature 674 K (calorimetric, specific heat).", "Measured on Ti2O3 (corundum, R-3c): Debye temperature 674 K (calorimetric).", "Measured on Ti2O3 (phase not stated): Debye temperature 672 K (3 to 15 K, calorimetric, low-temperature heat capacity).", "Measured on Ti2O3 (R-3c): heat capacity 19.47 J/(K·mol of atoms) (298 K).", "Measured on Ti2O3 (s-A (low-temperature), R-3c): heat capacity 96.14 J/(mol K) (298 K).", "Measured on Ti2O3 (R-3c): heat capacity 97.4 J/(mol K) (298 K).", "Measured on Ti2O3 (R-3c): highest zone-centre phonon 564 cm⁻¹ (298 K, Eg mode, Raman).", "Measured on Ti2O3 (R-3c): highest zone-centre phonon 567 cm⁻¹ (298 K, Eg mode, Raman).", "Measured on Ti2O3 (R-3c): standard entropy 78.8 J/(mol K) (298.15 K, evaluated table of thermochemical data)."], "structure": {"cell": {"a": 7.846, "b": 2.881, "c": 8.173}, "sites": [["Ti", "4c", 0.0249, 0.25, 0.1842], ["Ti", "4c", 0.1926, 0.25, 0.5172], ["O", "4c", 0.1213, 0.25, 0.9472], ["O", "4c", 0.29, 0.25, 0.1893], ["O", "4c", 0.4436, 0.25, 0.8749]], "relaxed_in": "r²SCAN+U (U = 1.4 eV on Ti)", "starting_structure": "a calculated one from the Materials Project"}, "ground_state": {"method": "r²SCAN+U", "program": "dft", "energy_above_hull_meV_per_atom": 63, "magnetic_order": "antiferromagnetic"}, "notes_on_the_results": {"notes": ["The zone's boundary is listed only where a wave doubles the cell. The softest mode there has 70% of its kinetic energy on Ti and 30% on O.", "The spectrum has no gap wider than 6 cm⁻¹.", "The forces are those of its calculated antiferromagnetic order at 0 K.", "The remaining notes are on the crystal's structure and ground state.", "The crystal lies 63 meV per atom above another structure of this formula, one from OQMD in space group Immm.", "Another structure of this formula, one from the Materials Project in space group C2/c, lies 52 meV per atom below the crystal.", "In its magnetic order, a distortion shifts atoms by up to 0.01 Å, which is averaged out in the structure that is given."]}, "run_times": {"this_property": ["r²SCAN+U single point, 199 runs (spin-polarised): from 78 s (40 atoms, 192 k-points) to 14 min (80 atoms, 96 k-points) on 16 vCPUs, summing to 21 h.", "PBEsol+U single point, 2 runs (40 atoms, 24 k-points, spin-polarised): 22 to 29 s each on 4 vCPUs (AMD EPYC).", "PBEsol+U single point (40 atoms, 112 k-points, spin-polarised): 32 s on 16 vCPUs (AMD EPYC).", "PBEsol+U search for the lowest filling of the orbitals (40 atoms, 8 k-points, spin-polarised, light settings): 2.6 min on 4 vCPUs (AMD EPYC).", "PBEsol+U relaxation (40 atoms, 24 k-points, spin-polarised, 7 steps): 22 s on 16 vCPUs (AMD EPYC).", "PBEsol+U single point with band energies, 2 runs (40 atoms, 112 k-points, spin-polarised): 33 s (bands at 15 k-points) and 58 s (bands at 70 k-points) on 16 vCPUs (AMD EPYC).", "PBEsol+U DFPT permittivity and Born charges with their ground state (40 atoms, 48 k-points, further k-points of its own for the field's response, spin-polarised): 3.1 min on 16 vCPUs (AMD EPYC).", "phonopy, phonon spectrum and thermal properties from given force constants (20 atoms): 19 s on 4 vCPUs (Intel Xeon).", "phonopy, phonon density of states from given force constants (20 atoms): 7 s on 4 vCPUs (Intel Xeon).", "phonopy, phonon dispersion from given force constants (20 atoms): 2 s on 4 vCPUs (Intel Xeon).", "Together these used 340 vCPU-hours."]}}